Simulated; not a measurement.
{"formula": "BaSrZnP2", "space_group": "Cmc2_1", "property": "phonon spectrum", "method": {"name": "harmonic phonons by finite displacements in r²SCAN+rVV10", "program": "The DFT code for the forces and phonopy 4.13 for the interpolation, with our own scripts for the force constants and sums", "known_error": "In our tests of r²SCAN on insulators without moments, the highest optical frequency at Γ, without any longitudinal shift, was typically 1.3% from the measured one (91 crystals) and the entropy at 298 K 1.2% (62), with nine in ten within about 6 and 4%, but one soft polar mode was 30% too low."}, "notes": ["The force constants are from frozen waves at 12 distinct wavevectors, on a superlattice that is at least 17 Å across.", "The LO–TO splitting is from Born charges and ε∞ found by perturbation theory with r²SCAN.", "The optical frequencies at Γ are without the shift of the longitudinal modes.", "The sums over the modes are given whether or not the crystal survives to each temperature, and leave out anharmonicity and thermal expansion.", "An instability between the calculated wavevectors could be missed, as could a weak one to a uniform strain.", "The Debye temperature is that of a Debye spectrum with the same mean frequency, and can lie far from the usual one, which rests on the sound waves.", "The dispersion's lines are in the reciprocal axes of the conventional cell, and run from Γ up to the wave that doubles the primitive cell. A point with * is interpolated, which is least sure for the lowest branches, and can make a real mode imaginary. At ζ = 0 the longitudinal modes have their shift for that direction.", "Wavevectors q are in the reciprocal axes of the conventional cell. After ≡ comes the shortest equivalent one."], "caution": "The crystal's structure or ground state is in some doubt; see the notes after the results.", "values": {"has_imaginary_modes": false, "highest_frequency_cm-1": 298, "optical_frequencies_at_gamma_cm-1": [65, 68, 74, 76, 82, 93, 97, 101, 108, 129, 134, 138, 138, 145, 172, 196, 201, 214, 225, 228, 231, 237, 240, 245, 257, 263, 280], "highest_longitudinal_frequency_at_gamma_cm-1": 298, "frequencies_at_zone_boundary_cm-1": {"q = (1, 0, 1/2) ≡ (0, 1, 1/2)": [38, 38, 60, 60, 65, 65, 87, 87, 95, 95, 110, 110, 133, 133, 136, 136, 144, 144, 204, 204, 228, 228, 238, 238, 246, 246, 254, 254, 281, 281], "q = (0, 0, 1/2)": [39, 39, 53, 53, 59, 59, 82, 82, 89, 89, 119, 119, 127, 127, 136, 136, 150, 150, 207, 207, 227, 227, 236, 236, 238, 238, 261, 261, 279, 279], "q = (1, 0, 0) ≡ (0, 1, 0)": [42, 51, 51, 55, 69, 70, 70, 89, 89, 94, 103, 110, 114, 135, 137, 143, 148, 172, 200, 218, 223, 225, 230, 237, 238, 242, 246, 259, 284, 288], "q = (1/2, 1/2, 1/2)": [51, 51, 77, 77, 84, 84, 91, 91, 104, 104, 113, 113, 126, 126, 163, 163, 173, 173, 200, 200, 219, 219, 227, 227, 255, 255, 267, 267, 276, 276], "q = (1/2, 1/2, 0)": [70, 71, 72, 75, 79, 82, 91, 97, 103, 103, 108, 120, 123, 134, 146, 159, 170, 179, 194, 196, 213, 215, 219, 242, 251, 257, 266, 268, 273, 280]}, "dispersion_cm-1": {"(ζ, 0, 0)": {"ζ = 0": [0, 0, 0, 65, 67, 74, 76, 82, 93, 97, 101, 108, 129, 134, 138, 138, 145, 172, 196, 201, 214, 225, 231, 237, 240, 245, 257, 263, 280, 298], "ζ = 1/2": [69, 72, 73, 75, 81, 81, 91, 96, 101, 107, 109, 119, 123, 134, 146, 159, 170, 179, 194, 197, 213, 215, 219, 242, 251, 257, 265, 270, 272, 280], "ζ = 1": [42, 51, 51, 55, 69, 70, 70, 89, 89, 94, 103, 110, 114, 135, 137, 143, 148, 172, 200, 218, 223, 225, 230, 237, 238, 242, 246, 259, 284, 288]}, "(0, ζ, 0)": {"ζ = 0": [0, 0, 0, 65, 67, 75, 76, 82, 93, 97, 101, 108, 134, 135, 138, 142, 145, 174, 201, 214, 224, 225, 228, 231, 237, 240, 254, 259, 280, 289], "ζ = 1/2": [24, 29, 42, 62, 66, 71, 74, 82, 93, 97, 105, 109, 124, 134, 137, 142, 147, 173, 200, 217, 223, 225, 229, 235, 237, 240, 251, 259, 282, 288], "ζ = 1": [42, 51, 51, 55, 69, 70, 70, 89, 89, 94, 103, 110, 114, 135, 137, 143, 148, 172, 200, 218, 223, 225, 230, 237, 238, 242, 246, 259, 284, 288]}, "(0, 0, ζ)": {"ζ = 0": [0, 0, 0, 65, 68, 74, 76, 84, 96, 97, 102, 108, 129, 134, 138, 138, 146, 172, 196, 214, 225, 228, 229, 237, 240, 245, 257, 261, 263, 291], "ζ = 1/4*": [26, 32, 39, 59, 63, 65, 77, 79, 92, 102, 105, 110, 125, 135, 137, 141, 148, 160, 200, 211, 226, 228, 231, 237, 240, 242, 259, 261, 268, 288], "ζ = 1/2": [39, 39, 53, 53, 59, 59, 82, 82, 89, 89, 119, 119, 127, 127, 136, 136, 150, 150, 207, 207, 227, 227, 236, 236, 238, 238, 261, 261, 279, 279]}}, "density_of_states": {"bin_width_cm-1": 20, "percent_of_modes": [0, 1, 6, 12, 11, 11, 6, 8, 5, 5, 4, 10, 9, 9, 3]}, "mean_frequency_cm-1": 158, "mean_frequency_by_element_cm-1": {"Ba": 85, "Sr": 130, "Zn": 121, "P": 227}, "debye_temperature_of_the_mean_frequency_K": 303, "widest_gap_cm-1": 11, "branch_groups": [{"branches": 18, "range_cm-1": [0, 179], "kinetic_energy_percent": {"Ba": 32, "Zn": 30, "Sr": 30}}, {"branches": 12, "range_cm-1": [190, 298], "kinetic_energy_percent": {"P": 89}}], "zero_point_energy_meV_per_atom": 29.4, "vibrational_free_energy_meV_per_atom": {"50 K": 29, "100 K": 24, "200 K": 3, "298 K": -29, "600 K": -170, "1000 K": -417}, "vibrational_entropy_J_per_K_mol_atoms": {"50 K": 4.5, "100 K": 13.1, "200 K": 26.6, "298 K": 35.8, "600 K": 52.7, "1000 K": 65.3}, "isochoric_heat_capacity_J_per_K_mol_atoms": {"50 K": 8.4, "100 K": 16.4, "200 K": 22.0, "298 K": 23.5, "600 K": 24.6, "1000 K": 24.8}, "isochoric_specific_heat_at_298_K_J_per_g_K": 0.334, "mean_on_site_force_constant_N_per_m": {"Ba": 70, "Sr": 100, "Zn": 66, "P": 99}, "rms_displacement_along_one_axis_at_298_K_Å": {"Ba": 0.107, "Sr": 0.095, "Zn": 0.115, "P": 0.094}, "rms_displacement_along_one_axis_at_0_K_Å": {"Ba": 0.041, "Sr": 0.042, "Zn": 0.05, "P": 0.052}, "rms_displacement_by_axis_at_298_K_Å": {"Ba": {"a": 0.098, "b": 0.099, "c": 0.121}, "Sr": {"a": 0.09, "b": 0.104, "c": 0.089}, "Zn": {"a": 0.092, "b": 0.109, "c": 0.139}, "P": {"a": 0.084, "b": 0.093, "c": 0.103}}}, "structure": {"cell": {"a": 4.283, "b": 16.691, "c": 7.419}, "sites": [["Ba", "4a", 0, 0.2057, 0], ["Sr", "4a", 0, 0.0317, 0.3166], ["Zn", "4a", 0, 0.4109, 0.167], ["P", "4a", 0, 0.1582, 0.594], ["P", "4a", 0, 0.4436, 0.5218]], "relaxed_in": "r²SCAN+rVV10", "starting_structure": "a calculated one, made by putting other elements into a structure from the Materials Project or the Crystallography Open Database and relaxing it with the learned potential PET-OMat"}, "ground_state": {"method": "r²SCAN+rVV10", "program": "dft", "energy_above_hull_meV_per_atom": 0, "magnetic_order": "none"}, "notes_on_the_results": {"notes": ["The zone's boundary is listed only where a wave doubles the cell. The softest mode there has 51% of its kinetic energy on Ba, 25% on Zn, 14% on Sr and 10% on P.", "The remaining notes are on the crystal's structure and ground state.", "At its size, the gap in r²SCAN+rVV10 is typically 20 to 40% too narrow, by our tests, and can be under half the real one."]}, "run_times": {"this_property": ["r²SCAN+rVV10 single point, 177 runs: from 19 s (10 atoms, 288 k-points) to 4.7 min (40 atoms, 72 k-points) on 16 vCPUs (Intel Xeon), summing to 3.7 h.", "r²SCAN DFPT permittivity and Born charges with their ground state (10 atoms, 120 k-points, further k-points of its own for the field's response): 8.5 min on 4 vCPUs (AMD EPYC 7R13).", "phonopy, phonon spectrum and thermal properties from given force constants (10 atoms): 2 s on 4 vCPUs (AMD EPYC).", "phonopy, phonon density of states from given force constants (10 atoms): 1 s on 4 vCPUs (AMD EPYC).", "phonopy, phonon dispersion from given force constants (10 atoms): 1 s on 4 vCPUs (AMD EPYC).", "Together these used 60 vCPU-hours."]}}